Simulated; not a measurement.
{"material": "amorphous B₄₃N₂₇Si₁₆H₁₄ at 2.610 g/cm³", "family": "covalent amorphous films", "design": {"base": "B", "second": "Si", "second_percent": 16, "third": "N", "third_percent": 27, "fourth": "H", "fourth_percent": 14, "packing": 96}, "nominal_atomic_percent": {"B": 43.0, "H": 14.0, "N": 27.0, "Si": 16.0}, "method": "One cell of this glass, which learned potentials quenched from the melt and DFT then relaxed. One cell's values scatter about the glass's. Springs hindered gas molecules from forming while it was hot, and where there is Si they also hinder any O from bonding to C or H. The density is an input. So fast a quench leaves far more dangling bonds than a real film has, and the composition may really crystallise or unmix. VASP then calculated the cells in r²SCAN+rVV10 at one k-point, without spin. A cell counts as relaxed if no force is over 0.15 eV/Å. A learned potential proposes how the ions follow a strain or a field, and directions in which it slides are pinned. That can leave one cell's modulus a fifth too high. The moduli are Voigt's averages, an upper bound. Neighbours are counted within 0.4 Å of the sum of their covalent radii but not across four-membered rings, and their means are over the atoms other than hydrogen. The mean bond length averages each kind of bond's median, and leaves out bonds to hydrogen. The formation energy is from the elements' crystals and molecules, whose runs had their own cutoff and k-meshes, with no correction. The electrons' responses are plain r²SCAN's. The spectrum is of independent electrons on a finer mesh, with the empty bands raised by HSE06's shift. The index is at 633 nm, from ε∞ in a finite field, with that spectrum's dispersion. A defect's absorption can pull a cell's index below √ε∞.", "check_against_measurements": {"summary": "Against measurements on deposited films, at their measured densities, this method's mean error, and its root-mean-square error in a change, were: Young's modulus 15% high and 31% (9 cases, and 4 with no value); index 31% high and 76% (10 cases, and 7 with no value); dielectric constant κ 4% low and 23% (13 cases, and 1 with no value). Over amorphous materials of all sorts, they were 1% high and 2% for 50 bond lengths, and 1% high and 13% for 53 coordination numbers. The index did no better than predicting no change. No formation energy or thermal conductivity was compared.", "properties": {"Young's modulus": {"bar": "missed, with an error in a change of 31%, against a bar of 22% and 143% for predicting no change", "least_change_taken_as_resolved": "37%"}, "dielectric constant κ": {"bar": "missed, with an error in a change of 23%, against a bar of 15% and 40% for predicting no change", "least_change_taken_as_resolved": "27%"}, "mean bond length": {"bar": "missed, with an error in a change of 2.7% among films, against a bar of 2% and 22% for predicting no change", "least_change_taken_as_resolved": "4%"}, "mean coordination number": {"bar": "missed, with an error in a change of 13% (15% among films), against a bar of 10% and 69% for predicting no change", "least_change_taken_as_resolved": "17%"}}, "failed": {"refractive index": "an error in a change of 76%, against a bar of 3.5% and 18% for predicting no change"}}, "atoms_in_the_cell": {"B": 48, "H": 16, "N": 30, "Si": 18}, "density_g_per_cm3": 2.61, "youngs_modulus_gpa": 259.797, "mean_coordination": 4.125, "mean_bond_length_angstrom": 1.733, "formation_energy_ev_per_atom": -0.346, "pressure_gpa": 5.412, "bulk_modulus_gpa": 164.448, "shear_modulus_gpa": 105.037, "electronic_dielectric_constant": 7.586, "hse06_gap_between_levels_at_gamma_ev": 1.669, "failures": [], "structure_from_the_learned_potential": {"cubic_cell_side_angstrom": 9.759, "positions_angstrom": {"B": [[7.989, 1.151, 1.504], [9.586, 8.678, 4.667], [7.39, 5.969, 2.03], [3.689, 1.183, 2.115], [9.467, 4.954, 2.193], [0.916, 3.975, 6.807], [8.33, 6.601, 4.221], [6.131, 1.424, 6.773], [9.598, 9.109, 0.795], [4.317, 3.364, 9.519], [7.651, 0.157, 9.04], [7.532, 4.267, 5.938], [0.373, 2.715, 5.535], [7.445, 8.303, 3.053], [3.4, 4.303, 8.355], [3.492, 5.016, 4.186], [9.09, 3.411, 6.894], [1.502, 1.304, 1.229], [3.645, 3.805, 6.631], [2.17, 4.986, 2.217], [3.075, 2.157, 6.329], [6.495, 2.082, 1.876], [6.536, 2.712, 7.923], [3.571, 6.957, 1.853], [4.803, 2.638, 6.072], [2.616, 8.135, 5.976], [6.158, 0.368, 1.913], [2.253, 8.963, 1.96], [7.597, 2.644, 6.614], [6.694, 4.916, 0.914], [3.175, 0.551, 7.205], [2.652, 3.165, 9.461], [6.354, 1.124, 8.499], [0.434, 0.601, 2.937], [2.198, 3.139, 7.639], [5.776, 7.752, 1.363], [1.58, 0.575, 5.187], [0.324, 7.3, 6.848], [9.106, 1.653, 6.476], [5.762, 3.309, 0.877], [7.608, 1.043, 5.895], [3.133, 1.493, 0.452], [5.021, 3.72, 7.782], [5.534, 2.411, 9.176], [4.464, 1.006, 6.245], [8.098, 3.326, 8.334], [3.025, 0.208, 8.86], [9.599, 2.615, 2.854]], "H": [[6.841, 8.078, 5.912], [7.161, 6.512, 4.608], [2.539, 8.914, 9.152], [5.243, 8.488, 7.581], [0.34, 4.772, 9.515], [9.049, 6.249, 5.094], [3.301, 6.142, 3.819], [5.599, 5.268, 4.171], [3.965, 6.979, 5.054], [3.396, 5.319, 0.47], [8.511, 4.953, 5.942], [4.536, 0.433, 5.162], [9.611, 1.04, 7.382], [1.195, 6.014, 4.537], [1.88, 3.71, 0.422], [1.271, 9.357, 6.906]], "N": [[9.502, 3.178, 4.223], [8.775, 1.167, 2.792], [0.956, 9.644, 1.657], [1.214, 1.949, 2.583], [7.948, 8.836, 8.178], [0.96, 5.56, 1.746], [5.65, 9.201, 0.956], [2.42, 7.67, 1.485], [9.307, 6.488, 7.757], [3.669, 7.956, 5.029], [3.99, 2.172, 3.159], [3.313, 9.653, 2.701], [3.491, 5.49, 1.493], [8.648, 8.072, 3.774], [9.67, 7.794, 0.285], [9.145, 3.59, 1.814], [6.751, 2.566, 3.392], [8.389, 5.508, 3.076], [3.332, 4.897, 5.662], [1.838, 7.025, 6.712], [1.997, 1.98, 5.186], [4.96, 4.629, 3.678], [7.069, 7.375, 2.053], [2.387, 4.26, 3.405], [8.453, 0.22, 0.504], [4.741, 7.399, 2.501], [6.41, 9.472, 3.304], [2.115, 9.512, 6.341], [0.721, 9.719, 4.246], [9.485, 8.331, 6.084]], "Si": [[4.475, 8.706, 3.619], [2.753, 6.326, 8.298], [4.875, 0.305, 9.448], [8.39, 7.374, 8.908], [4.904, 7.044, 7.72], [9.544, 4.84, 8.163], [1.507, 1.563, 8.976], [7.939, 3.249, 0.599], [7.871, 8.972, 6.488], [1.697, 5.409, 5.769], [1.282, 6.794, 0.514], [6.223, 5.22, 7.221], [7.995, 3.976, 4.089], [2.412, 2.619, 3.615], [5.05, 4.745, 1.923], [5.19, 2.911, 4.154], [6.374, 6.395, 9.433], [7.455, 1.046, 4.022]]}}, "structure_relaxed_by_dft": {"cubic_cell_side_angstrom": 9.759, "positions_angstrom": {"B": [[7.983, 1.149, 1.497], [9.577, 8.664, 4.652], [7.323, 5.96, 2.017], [4.059, 1.098, 2.225], [9.457, 4.926, 2.19], [0.919, 3.993, 6.731], [8.252, 6.599, 4.208], [6.148, 1.4, 6.765], [9.618, 9.134, 0.807], [4.187, 3.092, 9.679], [7.659, 0.156, 9.045], [7.502, 4.244, 5.873], [0.417, 2.715, 5.503], [7.418, 8.324, 3.019], [3.41, 4.276, 8.34], [3.513, 5.047, 4.165], [8.996, 3.545, 6.799], [1.561, 1.328, 1.251], [3.638, 3.815, 6.614], [2.146, 4.978, 2.234], [3.055, 2.171, 6.328], [6.547, 2.081, 1.8], [6.507, 2.712, 7.872], [3.556, 6.946, 1.974], [4.809, 2.649, 6.089], [2.695, 8.144, 6.019], [5.739, 0.459, 1.899], [2.284, 8.997, 2.073], [7.554, 2.616, 6.557], [6.647, 4.908, 0.927], [3.191, 0.551, 7.159], [2.552, 3.224, 9.388], [6.371, 1.114, 8.489], [0.422, 0.604, 2.928], [2.2, 3.167, 7.596], [5.754, 7.906, 1.574], [1.591, 0.558, 5.138], [0.394, 7.313, 6.858], [9.109, 1.728, 6.487], [5.748, 3.25, 0.857], [7.632, 1.009, 5.869], [3.16, 1.549, 0.426], [5.023, 3.719, 7.704], [5.508, 2.436, 9.123], [4.476, 0.984, 6.219], [8.105, 3.229, 8.297], [2.994, 0.257, 8.848], [9.621, 2.623, 2.835]], "H": [[6.842, 8.017, 5.973], [7.074, 6.518, 4.56], [2.573, 8.926, 9.171], [5.18, 8.588, 7.893], [0.224, 4.672, 9.533], [8.954, 6.261, 5.099], [3.317, 6.184, 3.797], [5.616, 5.365, 4.058], [4.114, 6.967, 5.233], [3.338, 5.378, 0.5], [8.557, 4.863, 5.925], [4.532, 0.464, 5.085], [9.588, 1.151, 7.44], [1.2, 6.126, 4.562], [1.801, 3.771, 0.374], [1.271, 9.363, 6.84]], "N": [[9.524, 3.204, 4.192], [8.75, 1.13, 2.787], [0.989, 9.663, 1.658], [1.215, 1.957, 2.577], [7.985, 8.82, 8.191], [0.941, 5.548, 1.749], [5.611, 9.133, 0.841], [2.424, 7.681, 1.608], [9.415, 6.493, 7.776], [3.783, 7.929, 5.134], [4.024, 2.23, 3.203], [3.283, 9.665, 2.88], [3.471, 5.493, 1.52], [8.588, 8.071, 3.788], [9.682, 7.802, 0.328], [9.124, 3.573, 1.79], [6.759, 2.591, 3.363], [8.335, 5.5, 3.049], [3.375, 4.95, 5.648], [1.91, 7.042, 6.771], [1.955, 1.987, 5.172], [4.976, 4.667, 3.655], [7.06, 7.386, 1.985], [2.397, 4.271, 3.421], [8.446, 0.214, 0.525], [4.747, 7.43, 2.559], [6.329, 9.46, 3.314], [2.132, 9.509, 6.289], [0.698, 9.713, 4.231], [9.507, 8.294, 6.072]], "Si": [[4.494, 8.743, 3.719], [2.781, 6.325, 8.351], [4.896, 0.151, 9.246], [8.457, 7.371, 8.912], [4.946, 7.077, 7.967], [9.635, 4.832, 8.129], [1.464, 1.542, 9.003], [7.895, 3.238, 0.592], [7.883, 8.93, 6.5], [1.74, 5.455, 5.759], [1.311, 6.838, 0.581], [6.203, 5.231, 7.094], [7.984, 3.926, 4.029], [2.429, 2.609, 3.598], [4.992, 4.651, 1.881], [5.216, 2.961, 4.171], [6.629, 6.07, 9.165], [7.422, 1.035, 3.978]]}}, "run_times": ["melt and quenches on learned NEPs in LAMMPS, and an anneal on PET-MAD-S 1.6, 6 runs (110 to 114 atoms): 5,798 to 7,456 s each on 4 vCPUs (AMD EPYC).", "r²SCAN+rVV10 relaxation in VASP, 6 runs (110 to 114 atoms): 341 to 642 s each on 16 vCPUs (AMD EPYC, Intel Xeon).", "r²SCAN response to a field in VASP, 4 runs (110 to 114 atoms): 340 to 782 s each on 16 vCPUs (AMD EPYC, Intel Xeon).", "r²SCAN+rVV10 force constants in VASP, 4 runs (110 to 114 atoms): 412 to 802 s each on 16 vCPUs (AMD EPYC).", "r²SCAN+rVV10 elastic constants in VASP, 6 runs (110 to 114 atoms): 509 to 1,185 s each on 16 vCPUs (AMD EPYC, Intel Xeon).", "HSE06 levels in VASP, 4 runs (110 to 114 atoms): 43 to 94 s each on 16 vCPUs (AMD EPYC, Intel Xeon).", "r²SCAN optical spectrum in VASP, 4 runs (110 to 114 atoms): 175 to 347 s each on 16 vCPUs (AMD EPYC, Intel Xeon)."]}